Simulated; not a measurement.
{"formula": "Nb3Co2Si", "space_group": "Fd-3m", "property": "magnetocrystalline anisotropy and orbital moments", "method": {"name": "r²SCAN with spin–orbit coupling, by second variation with a local stand-in for r²SCAN's exchange–correlation kernel in the spins' response", "program": "dft", "known_error": "We haven't tested its orbital moments against measurements."}, "notes": ["Orbital moments are means over a site's atoms, within atomic spheres, in second variation, and positive where parallel to the atom's spin.", "The finest k-mesh has 125 points, with 189 empty bands and a smearing of 0.1 eV.", "The remaining notes are on the crystal's structure and ground state.", "r²SCAN puts the magnetic metals Cr, Fe and Co too low in energy beside many of their compounds, so one that has been made can seem unstable, most of all where that element is among its competing phases.", "r²SCAN can give a metal moments that are too large, or that the real one lacks, and can choose the wrong order."], "values": {"anisotropy_constant_MJ_per_m3": null, "spin_magnetisation_T": 0.32, "orbital_moments_μB": {"spins along a": {"Co": 0.049}}}, "structure": {"origin_choice": 2, "cell": {"a": 11.143}, "sites": [["Nb", "48f", 0.4234, 0.125, 0.125], ["Co", "32e", 0.2057, 0.2057, 0.2057], ["Si", "16c", 0, 0, 0]], "relaxed_in": "r²SCAN", "starting_structure": "a calculated one from the Materials Project"}, "ground_state": {"method": "r²SCAN", "program": "dft", "energy_above_hull_meV_per_atom": 64, "magnetic_order": "ferromagnetic"}, "notes_on_the_results": {"notes": ["Spin–orbit coupling is added to the collinear state by second variation. In r²SCAN the spin moments within atomic spheres are Nb 0.05, Co 1.22 μB.", "The crystal and its order are cubic, so to second order in the coupling no direction is favoured. The fourth-order constant that is left isn't calculated. In a metal it is usually some hundredths of a MJ/m³, but can be much more where an atom has a large orbital moment."]}, "run_times": {"this_property": ["r²SCAN single point with force-theorem magnetic anisotropy (24 atoms, 5×5×5 k-mesh, spin-polarised): 51 s on 16 vCPUs (AMD EPYC)."]}}